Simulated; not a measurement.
{"formula": "Cu2ZnSiTe3S", "space_group": "Cm", "property": "large polarons", "method": {"name": "r²SCAN, by Fröhlich's model and Feynman's solution of it, from the band masses, the Born charges and the vibrations at Γ", "program": "dft", "known_error": "In our tests on six simple semiconductors and halides, the electrons' coupling lay within 20% of the value that follows from measurements in five (listed by Devreese, arXiv:cond-mat/0004497) and was half of it in CuCl (whose measured phonon we took from memory), and holes, edges of d or f bands and compounds of Pb, Bi or Po weren't tested."}, "notes": ["Spin–orbit coupling is left out. Where an edge is made of the levels of Te, other than s levels, it can change that carrier's mass severalfold, and the other values change with the mass.", "Masses are in electron masses, at the polar phonons' energy from each band edge, and α is the Fröhlich coupling. The model leaves out short-range forces, which can trap a carrier whatever its α.", "Here k is in the reciprocal vectors of the cell that is given.", "The remaining notes are on the crystal's structure and ground state.", "r²SCAN puts Cu's and Ag's filled d levels too high, so such a compound's gap is typically 0.6 to 1.1 eV too narrow, and can close."], "caution": "Some of these results are doubtful; see the notes after them.", "structure": {"cell": {"a": 8.15, "b": 8.236, "c": 7.008, "beta": 124.71}, "sites": [["Cu", "4b", 0, 0.2234, 0], ["Zn", "2a", 0.4683, 0, 0.4627], ["Si", "2a", 0.0046, 0, 0.4626], ["Te", "2a", 0.6222, 0, 0.2084], ["Te", "4b", 0.12, 0.2422, 0.7334], ["S", "2a", 0.1074, 0, 0.2331]], "relaxed_in": "r²SCAN", "starting_structure": "a calculated one from the Open Quantum Materials Database"}, "values": {"electron_frohlich_coupling": 0.205, "electron_polaron_binding_meV": 5.7, "electron_polaron_mass_m_e": 0.26, "hole_frohlich_coupling": 0.277, "hole_polaron_binding_meV": 7.6, "hole_polaron_mass_m_e": 0.35, "mean_longitudinal_polar_phonon_meV": 28}, "ground_state": {"method": "r²SCAN", "program": "dft", "energy_above_hull_meV_per_atom": 48, "magnetic_order": "none"}, "notes_on_the_results": {"notes": ["ε∞ is 9.95 and ε₀ is 12.1, and 1/ε∞ − 1/ε₀, as a mean over directions, is 0.0180. The longitudinal polar modes that screen most lie between 17 and 53 meV. One mean stands for them only roughly.", "Electrons, at the zone-boundary point k = (1, 0, −0.5): the conductivity mass is 0.25, and α uses ⟨√m⟩² = 0.26. Summed over the polar modes, α is 0.20, and with a mean phonon of 28 meV the length √(ħ/2mω) is 23.1 Å. The polaron is bound by 5.7 meV, and its mass is 0.26. Another valley at Γ, 0.15 eV further from the gap, is left out.", "Holes, at Γ: the conductivity mass is 0.33, and α uses ⟨√m⟩² = 0.48. Summed over the polar modes, α is 0.28, and with a mean phonon of 27 meV the length √(ħ/2mω) is 17.0 Å. The polaron is bound by 7.6 meV, and its mass is 0.35. With the band's anisotropy, the coupling is taken to add to the polaron's mass as α = 0.47 would in a round band. By direction and band, the masses run from about 0.11 to 2.4 or more, so one mass stands for them only roughly.", "With so narrow a calculated gap, ε∞ and a light band's mass can be far off, and the polarons' values with them."]}, "run_times": {"this_property": ["r²SCAN DFPT Γ-point phonons, permittivity and Born charges with their ground state (8 atoms, 200 k-points, further k-points of its own for the field's response): 2.2 min on 16 vCPUs (AMD EPYC).", "r²SCAN single point with band energies, 4 runs (8 atoms, 128 k-points): from 14 s (bands at 5 k-points) to 27 s (bands at 105 k-points) on 4 vCPUs (AMD EPYC), summing to 84 s.", "Together these used 41 vCPU-minutes."]}}